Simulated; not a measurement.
{"subject": "A step of wet etching: the Ge–Ge bond of GeH(GeH₃)₂–GeH₃, attacked in water by HO₂⁻, as an oxidant, with 3 further water molecules", "context": "The cluster is a free molecule that stands for one site of germanium, with no lattice to hold it. The etchant is met in the SC-1 clean. Clusters and etchants are crossed systematically, so this needn't be a workable etch, and one step's rate isn't a film's etch rate.", "cluster_smiles": "[GeH3][GeH:1]([GeH3])[GeH3:2]", "etchant_smiles": "[O-:3][OH:4]", "numbered_atoms": "1 is the centre, 2 leaves it, and 3 or an atom like it attacks, and parts from 4. Protons on N, O, S and halogens are free to move, so the names are of the starting forms.", "total_charge": -1, "method": {"search": "A learned potential (OrbMol-v2), with a correction for the solvent that we fitted to DFT, searched at random for the complexes, intermediates and saddles, with protons passing directly or by way of the other molecules. It kept only paths on which the named etchant breaks the named bond, though a water may bind the centre too, and which leave the cluster's other bonds whole. So an attack by another of the molecules, on another bond or on a capping group may be faster. Most of that search ran on a quicker network that we taught to copy the potential, which then refined the lowest. All structures are closed shells, so no path by way of radicals, or of the solid's own electrons and holes, was searched.", "structures_and_vibrations": "B3LYP-D4 in PySCF, in a C-PCM continuum of water with SMD's radii (but at least 2 Å for metals), then converged the lowest candidates, followed each saddle downhill to both its ends by relaxations in short steps, and gave the vibrations, by differences of its forces. Its basis is def2-SVP on H to F, and def2-TZVP on heavier atoms without the main groups' f functions, with diffuse functions on N, chalcogens and halogens. Every structure, vibration and energy here is from DFT or beyond. ", "energies": "Final energies are single points by PySCF, in the def2-TZVPD basis with density fitting, in SMD's continuum of water at 25 °C, with SMD18's radii for Br and I and at least 2 Å for each metal. Elements past Kr have def2's scalar-relativistic core potentials, and there is no other relativity, no spin–orbit coupling and no counterpoise correction. The second continuum is C-PCM, with 1.2 times the van der Waals radii (1.32 Å for H, and at least 2.4 Å for metals) and no surface tensions. The values in a vacuum are on the same structures. There most ions with two or more negative charges don't bind their last electrons, which only the basis holds in. CCSD(T) is a composite estimate of its basis limit in a vacuum, with ωB97M-V's solvation energy added: Hartree–Fock in quadruple zeta, MP2's correlation extrapolated from triple and quadruple zeta (both by PySCF), and Psi4's DLPNO-CCSD(T) less its local MP2 in triple zeta, with its normal cut-offs, but for a tight one on pairs and looser ones on triples. The bases are jun-cc-pV(n+d)Z for H, B to F and Al to Cl, cc-pwCVnZ for the d block, and aug-cc-pwCVnZ less its highest diffuse shell for the heavier p block, with core potentials from Cu on. The d block's outer cores and the heavier p block's d shells are correlated, and other cores are frozen. On 14 small reactions of ours, the local approximation was 0.014 eV (0.6% of their mean size) from canonical CCSD(T) on average, and at most 0.04 eV (3%), and bound every complex a little too weakly.", "charges_and_bond_orders": "Charges, Wiberg's bond orders (both in intrinsic atomic orbitals) and frontier levels are ωB97M-V's in SMD. Atoms are numbered by their lines in that point's own structure, and angles are in degrees.", "free_energies": "A free energy adds to each method's energy the zero-point and thermal terms of a rigid rotor and harmonic oscillator, with Grimme's free-rotor entropy for soft modes, at 1 mol/L. Each state is the lowest arrangement that was found for it, with no symmetry number or entropy of conformers, so values are for one bond. Changes of conformer and of hydrogen bonds, the moves of protons away from an intermediate's centre or within the reactants' and products' complexes, and a metal's uptake of water are all taken to be fast.", "barriers_and_rates": "The barrier is the largest rise in free energy along the path, from the separate reactants, their complex, or any intermediate that is reached before that rise's top. B3LYP-D4, with estimated thermal terms, judges which minima off the path are so reached. But where such a minimum seemed deep enough to raise the barrier, and its way in lay within about 30 kJ/mol of that top, ωB97M-V at 25 °C settles it for all methods. Every method's barrier is along the path that is lowest by ωB97M-V, which needn't be its own lowest. Rates are Eyring's, with no tunnelling or recrossing. The continuum is that of pure water at 25 °C at every temperature, which is a rough stand-in for a hot or concentrated bath, and its own entropy is counted in the energy. Bringing molecules together costs a gas's entropy here, so a barrier from the separate reactants probably grows too fast with temperature, by roughly 15 kJ/mol in 100 K, and these rates give no reliable activation energy."}, "known_errors": "These calculations missed their check against measurements, in every method. On 31 measured rates of molecules in water, ωB97M-V's barriers are 13 kJ/mol (17%) off on average, which is over a hundredfold in rate. It orders 49 of 53 clearly different pairs of molecules' rates rightly, but its differences are about as far off as the measured ones are large. Against 19 etch rates of Si, Ge and their compounds, each taken as one site's barrier, it's 27 kJ/mol (30%) off, and orders only 16 of 21 clear pairs rightly, so it doesn't predict selectivities. Its 22 activation energies are 30 kJ/mol (51%) too low on average. No molecule tested an oxidation, fluoride's attack on Si, or any bond of Si or Ge but Si–O, and nothing tested HfO₂, ZrO₂, a low-k film or any III–V compound but AlN. For bonds of Ge, ωB97M-V rightly makes SiGe slower than Si in TMAH, but with a barrier 40 kJ/mol (46%) too high. That of Ge in H₂O₂ is 57 (83%) too high, which wrongly makes it slower than Si there, though it really etches far faster. In our oxidations by peroxides, ωB97M-V is on average 14 kJ/mol (about 12% of the barrier) above CCSD(T) at 100 highest saddles whose O–O is over 1.7 Å, by up to 49, but on average level with it at 292 shorter ones. So a barrier with a long O–O is probably too high, and its choice between two mechanisms with unlike O–O lengths is unreliable. The products' complex is the lowest oxidised form that was found, which may lie further steps beyond the last saddle. In our own tests, three new searches in place of the one, with an earlier and less thorough way of following them up, moved 102 barriers by 4 kJ/mol (6%) on average, 13 of them by over 10, and by at most 26. Converging and vibrating the structures again in a triple-zeta basis on every atom moved 21 smaller cases' barriers by 1.2 kJ/mol (1.4%) on average, and by at most 4. The forces leave out the grid's response. Adding it, on a finer grid, moved 34 structures' free energies by 0.3 kJ/mol on average (0.4% of a typical barrier), and by at most 3.", "separate_reactants": {"about": "The zero of every level is the cluster alone at 1 mol/L, and the etchant together with its waters at 1 mol/L, each in the continuum. The etchant's waters are arranged as in a further search, for forms with fewer hydrogen bonds, whose softer vibrations lower the free energy. ", "cluster": {"centre": "Ge2", "centre's_charge": 0.02, "centre's_neighbours": [{"atoms": "Ge2–Ge4", "group": "GeH₃, which leaves", "length_ang": 2.438, "bond_order": 0.99, "charge": 0.28}, {"atoms": "Ge2–Ge1", "group": "GeH₃", "length_ang": 2.437, "bond_order": 0.99, "charge": 0.28, "angle_from_the_leaving_atom": 110}, {"atoms": "Ge2–Ge3", "group": "GeH₃", "length_ang": 2.438, "bond_order": 0.99, "charge": 0.28, "angle_from_the_leaving_atom": 110}, {"atoms": "Ge2–H8", "group": "H", "length_ang": 1.548, "bond_order": 0.96, "charge": -0.07, "angle_from_the_leaving_atom": 109}], "highest_filled_eV": -9.278, "lowest_empty_eV": 1.232}, "etchant_with_its_waters": {"molecules": "HO₂⁻ + 3 H₂O", "highest_filled_eV": -8.871, "imaginary_modes_counted_as_real_per_cm": ["54i"]}}, "mechanism": "oxidation in one step", "lowest_path_found": [{"point": "the reactants' complex", "molecules": "Ge₄H₁₀ + HO₂⁻ + 3 H₂O", "free_energy_at_25_C_kJ_per_mol": {"ωB97M-V": 28.2, "PBE0-D3(BJ)": 28.6, "r²SCAN-D4": 28.4, "LC-ωPBE-D3(BJ)": 29.2, "ωB97M-V in C-PCM": 42.1}, "energy_without_thermal_terms_by_ωB97M-V_kJ_per_mol": -29.2, "centre": "Ge2", "centre's_charge": 0.02, "centre's_neighbours": [{"atoms": "Ge2–Ge4", "group": "GeH₃, which leaves", "length_ang": 2.437, "bond_order": 0.99, "charge": 0.28}, {"atoms": "Ge2–Ge1", "group": "GeH₃", "length_ang": 2.438, "bond_order": 0.99, "charge": 0.28, "angle_from_the_leaving_atom": 115}, {"atoms": "Ge2–Ge3", "group": "GeH₃", "length_ang": 2.439, "bond_order": 0.99, "charge": 0.28, "angle_from_the_leaving_atom": 110}, {"atoms": "Ge2–H13", "group": "H", "length_ang": 1.551, "bond_order": 0.96, "charge": -0.07, "angle_from_the_leaving_atom": 107}]}, {"point": "saddle 1", "what": "Between the two ends of its descents, Ge2–O5 forms, Ge4–O5 forms, Ge2–Ge4 breaks and O5–O6 breaks.", "unstable_mode_per_cm": "440i", "that_mode_mostly_changes": ["O5–O6", "Ge2–O5"], "free_energy_at_25_C_kJ_per_mol": {"ωB97M-V": 132.2, "PBE0-D3(BJ)": 122.7, "r²SCAN-D4": 93.2, "LC-ωPBE-D3(BJ)": 166.1, "ωB97M-V in C-PCM": 123.2}, "energy_without_thermal_terms_by_ωB97M-V_kJ_per_mol": 65.9, "centre": "Ge2", "centre's_charge": -0.13, "centre's_neighbours": [{"atoms": "Ge2–Ge4", "group": "GeH₃(O), which leaves", "length_ang": 2.797, "bond_order": 0.46, "charge": 0.61}, {"atoms": "Ge2–Ge1", "group": "GeH₃", "length_ang": 2.461, "bond_order": 0.98, "charge": 0.21, "angle_from_the_leaving_atom": 109}, {"atoms": "Ge2–Ge3", "group": "GeH₃", "length_ang": 2.454, "bond_order": 0.99, "charge": 0.23, "angle_from_the_leaving_atom": 131}, {"atoms": "Ge2–O5", "group": "O(Ge)(O)", "length_ang": 2.645, "bond_order": 0.18, "charge": -0.53, "hydrogen_bonds_accepted": 1, "angle_from_the_leaving_atom": 41}, {"atoms": "Ge2–H13", "group": "H", "length_ang": 1.577, "bond_order": 0.94, "charge": -0.11, "angle_from_the_leaving_atom": 105}], "other_changing_bonds": [{"atoms": "Ge4–O5", "length_ang": 1.921, "bond_order": 0.55}, {"atoms": "O5–O6", "length_ang": 1.625, "bond_order": 0.82}]}, {"point": "the products' complex", "molecules": "Ge₃H₈O + GeH₃O⁻ + 3 H₂O", "free_energy_at_25_C_kJ_per_mol": {"ωB97M-V": -299.9, "PBE0-D3(BJ)": -291.0, "r²SCAN-D4": -302.7, "LC-ωPBE-D3(BJ)": -297.6, "ωB97M-V in C-PCM": -299.4}, "energy_without_thermal_terms_by_ωB97M-V_kJ_per_mol": -370.2, "centre": "Ge2", "centre's_charge": 0.58, "centre's_neighbours": [{"atoms": "Ge2–Ge4", "group": "GeH₃(O), which leaves", "length_ang": 4.729, "bond_order": 0, "charge": 0.78}, {"atoms": "Ge2–Ge1", "group": "GeH₃", "length_ang": 2.444, "bond_order": 0.95, "charge": 0.24}, {"atoms": "Ge2–Ge3", "group": "GeH₃", "length_ang": 2.443, "bond_order": 0.96, "charge": 0.24}, {"atoms": "Ge2–O5", "group": "OH", "length_ang": 1.824, "bond_order": 0.76, "charge": -0.89, "hydrogen_bonds_accepted": 1}, {"atoms": "Ge2–H13", "group": "H", "length_ang": 1.548, "bond_order": 0.94, "charge": -0.09}]}], "barrier": {"at_25_C_kJ_per_mol": {"ωB97M-V": 132.2, "PBE0-D3(BJ)": 122.7, "r²SCAN-D4": 93.2, "LC-ωPBE-D3(BJ)": 166.1, "ωB97M-V in C-PCM": 123.2}, "range_over_the_methods_kJ_per_mol": 72.9, "that_range_as_percent_of_ωB97M-V's_barrier": 55, "by_ωB97M-V_it_runs": "from the separate reactants to saddle 1", "its_parts_by_ωB97M-V_kJ_per_mol": {"energy_in_a_vacuum": -20.4, "the_continuum": 86.3, "zero_point_energy": 6.6, "thermal_enthalpy": -1.5, "minus_T_times_entropy": 61.2}, "the_same_rise_by_the_structures'_B3LYP-D4_kJ_per_mol": 132.3}, "rates": [{"celsius": 25, "barrier_by_ωB97M-V_kJ_per_mol": 132.2, "log10_of_the_rate_per_second_with_1_mol_per_L_of_etchant": {"ωB97M-V": -10.4, "PBE0-D3(BJ)": -8.7, "r²SCAN-D4": -3.5, "LC-ωPBE-D3(BJ)": -16.3, "ωB97M-V in C-PCM": -8.8}, "log10_of_the_dilute_rate_constant_from_the_separate_reactants_by_ωB97M-V_L_per_mol_s": -10.4}, {"celsius": 80, "barrier_by_ωB97M-V_kJ_per_mol": 143.1, "log10_of_the_rate_per_second_with_1_mol_per_L_of_etchant": {"ωB97M-V": -8.3, "PBE0-D3(BJ)": -6.9, "r²SCAN-D4": -2.5, "LC-ωPBE-D3(BJ)": -13.3, "ωB97M-V in C-PCM": -7.0}}], "net_reaction": {"about": "That bond's reaction with the neutral reagent, between separate molecules in the continuum with no explicit water, each at 1 mol/L but for water, which is pure. The path's own products may differ from these, as by taking up water. Against eight measured equilibria, ωB97M-V's net reactions are 28 kJ/mol (109%) too favourable for the four in which HF replaces a borate's OH, and 6 (47%) off on average for the rest.", "smiles": "OO + [GeH3][GeH]([GeH3])[GeH3] >> O + [GeH3][O][GeH]([GeH3])[GeH3]", "free_energy_at_25_C_kJ_per_mol": {"ωB97M-V": -335.4, "PBE0-D3(BJ)": -319.1, "r²SCAN-D4": -328.9, "LC-ωPBE-D3(BJ)": -333.2, "CCSD(T)": -340.9, "ωB97M-V in C-PCM": -328.4}, "energy_without_thermal_terms_by_ωB97M-V_kJ_per_mol": -348.7}, "other_saddles_or_held_points": {"about": "These are the structures' own B3LYP-D4 energies, with no thermal terms, above the reactants' complex. None is on the paths above.", "list": [{"between": ["the reactants' complex", "an intermediate with the bond broken and nothing in its place"], "is_a_saddle": false, "energy_kJ_per_mol": 77.3, "changing_bonds_ang": ["Ge–Ge 4.00"]}]}, "starts_in_the_search": 7745, "series": ["Ge–GeH₃, with H or GeH₃ on the centre, in which what changes is the number of GeH₃ groups on the centre", "GeH–GeH₃, with SiH₃ or GeH₃ on the centre, in which what changes is the number of GeH₃ groups on the centre", "MH with three M′H₃ groups, one of which leaves, in which what changes is the elements M and M′", "GeH(GeH₃)₂–GeH₃ with each etchant"], "structures_ang": {"the separate cluster": ["Ge -1.952 -0.707 1.010", "Ge -0.328 0.468 -0.377", "Ge 1.312 1.591 1.034", "Ge 0.790 -1.099 -1.873", "H -2.678 0.264 1.966", "H -1.239 -1.776 1.866", "H -3.017 -1.417 0.147", "H -1.069 1.530 -1.226", "H 0.633 2.601 1.985", "H 2.067 0.556 1.895", "H 2.350 2.356 0.183", "H 1.827 -0.380 -2.762", "H 1.528 -2.177 -1.052", "H -0.224 -1.810 -2.795"], "the reactants' complex": ["Ge -1.840 -1.502 -0.460", "Ge 0.473 -2.000 -1.050", "Ge 1.538 -3.339 0.687", "Ge 1.849 -0.056 -1.562", "O -0.419 2.021 0.655", "O 0.621 3.046 0.577", "O -2.342 3.191 2.021", "O -1.528 2.089 -1.722", "O 0.522 0.305 2.415", "H -2.532 -2.803 0.006", "H -2.615 -0.967 -1.681", "H -1.944 -0.473 0.679", "H 0.430 -2.873 -2.332", "H 0.696 -4.590 1.018", "H 2.941 -3.809 0.242", "H 1.706 -2.524 1.987", "H 3.172 -0.518 -2.215", "H 1.152 0.908 -2.545", "H 2.212 0.730 -0.286", "H 1.359 2.567 0.162", "H -1.604 2.758 1.487", "H -2.801 3.761 1.388", "H -1.092 2.042 -0.813", "H -0.956 1.554 -2.291", "H 0.160 0.940 1.721", "H 0.843 -0.458 1.912"], "saddle 1": ["Ge 0.848 2.155 -2.314", "Ge -0.013 1.980 -0.016", "Ge 2.011 1.695 1.343", "Ge -2.422 0.558 -0.056", "O -0.994 -0.300 0.899", "O -1.362 -1.721 1.598", "O 0.766 -1.476 -0.888", "O -1.341 -3.213 -0.805", "O 1.140 -2.029 2.669", "H 1.343 0.775 -2.828", "H -0.242 2.601 -3.324", "H 2.043 3.126 -2.521", "H -0.413 3.472 0.299", "H 1.699 1.778 2.861", "H 3.152 2.718 1.088", "H 2.642 0.296 1.121", "H -3.435 -0.583 0.297", "H -3.113 1.839 0.490", "H -2.384 0.567 -1.607", "H -1.420 -2.300 0.801", "H 0.930 -0.886 -1.640", "H 0.219 -0.941 -0.262", "H -0.525 -2.699 -1.016", "H -1.042 -4.127 -0.687", "H 1.675 -1.355 2.224", "H 0.238 -1.929 2.273"], "the products' complex": ["Ge -1.212 -0.509 -2.930", "Ge -1.178 1.320 -1.309", "Ge -2.734 1.023 0.552", "Ge 0.667 0.494 2.966", "O 0.512 1.487 -0.646", "O 0.898 -0.127 1.322", "O -0.320 -2.352 0.666", "O 3.182 -1.048 0.514", "O 2.527 0.122 -1.967", "H -2.637 -0.701 -3.494", "H -0.258 -0.227 -4.111", "H -0.778 -1.837 -2.275", "H -1.422 2.670 -2.026", "H -2.343 1.939 1.730", "H -2.743 -0.435 1.045", "H -4.164 1.390 0.100", "H 0.485 2.032 2.930", "H 1.902 0.152 3.839", "H -0.592 -0.146 3.605", "H 0.646 0.867 0.159", "H 0.127 -1.484 0.927", "H -0.598 -2.214 -0.252", "H 2.300 -0.702 0.889", "H 3.104 -2.013 0.540", "H 2.846 -0.361 -1.172", "H 1.783 0.660 -1.604"]}, "run_times": ["search by a learned potential (OrbMol-v2) plus a model of solvation (26 atoms): 634 s on 32 vCPUs (AMD EPYC).", "convergence of saddles, with the descents to their ends, by B3LYP-D4 in C-PCM water, in PySCF, 3 runs (26 atoms): 966 to 2,286 s each on 16 vCPUs (AMD EPYC, Intel Xeon).", "relaxation of the lowest candidates by B3LYP-D4 in C-PCM water, in PySCF, 2 runs (26 atoms): 554 to 578 s each on 16 vCPUs (AMD EPYC).", "vibrations by B3LYP-D4 in C-PCM water, in PySCF, 4 runs (26 atoms): 584 to 667 s each on 32 vCPUs (AMD EPYC).", "def2-TZVPD single points in PySCF, in four functionals in SMD water, and in ωB97M-V also in C-PCM and a vacuum, 5 runs (26 atoms): 575 to 658 s each on 8 vCPUs (AMD EPYC, Intel Xeon).", "search by a learned potential (OrbMol-v2) plus a model of solvation, 3 runs (12 to 15 atoms): 23 to 329 s each on 16 vCPUs (AMD EPYC).", "relaxation of the lowest candidates by B3LYP-D4 in C-PCM water, in PySCF, 2 runs (14 to 15 atoms): 34 to 192 s each on 8 vCPUs (AMD EPYC, Intel Xeon).", "vibrations by B3LYP-D4 in C-PCM water, in PySCF, 2 runs (14 to 15 atoms): 192 to 235 s each on 16 vCPUs (AMD EPYC, Intel Xeon).", "relaxation of the lowest candidates by B3LYP-D4 in C-PCM water, in PySCF, 3 runs (3 to 12 atoms): 17 to 139 s each on 4 vCPUs (AMD EPYC).", "vibrations by B3LYP-D4 in C-PCM water, in PySCF, 3 runs (3 to 12 atoms): 7 to 170 s each on 4 vCPUs (AMD EPYC).", "search by a learned potential (OrbMol-v2) plus a model of solvation, 2 runs (3 to 4 atoms): 10 to 60 s each on 4 vCPUs (AMD EPYC).", "def2-TZVPD single points in PySCF, in four functionals in SMD water, and in ωB97M-V also in C-PCM and a vacuum, 5 runs (3 to 15 atoms): 18 to 281 s each on 4 vCPUs (AMD EPYC, Intel Xeon)."]}